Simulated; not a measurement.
{"formula": "GdYb2VO6", "space_group": "C2/m", "property": "magnetic ground state among collinear orders", "method": {"name": "r²SCAN+U (U = 1 eV on V)", "program": "dft", "known_error": "On oxides and halides with a U in our tests, it told rightly whether a magnet has a net moment or is an antiferromagnet in 158 of 184, missed measured ordered moments by 0.3 μB on average, and gave an order to 10 of 11 that really have none."}, "notes": ["The moments are spins alone, and a site's is that within a sphere whose radius is about 0.4 of its atom's shortest bond.", "A label such as O1 counts that element's sites, in the structure's order.", "The values with spin–orbit coupling rest on a further run, with no atom moved and the spins started along c. All the others leave it out.", "The polarisation is averaged over about 0.1 eV.", "r²SCAN binds trivalent Yb too weakly, by about 0.6 eV for each Yb atom beyond its usual error, and divalent YbCl₂ by 0.4, in our tests against measurement. It also puts Yb's filled 4f levels too high, which narrows the gap of a compound of divalent Yb or closes it."], "caution": "Some of these results are doubtful; see the notes after them.", "values": {"magnetic_order": "ferrimagnetic", "kind_of_order_is_decided_in_this_method": false, "net_moment_μB_per_formula_unit": 7.0, "magnetisation_T": 0.64, "site_moments_μB": {"Gd": 6.81, "Yb": -0.53, "V": 0.89, "O1": -0.04}, "spin_polarisation_at_fermi_level_percent": 100, "whole_band_gap_of_the_insulating_spin_eV": 2.18, "with_spin_orbit": {"sizes_of_spin_moments_μB": {"Gd": 6.78, "Yb": 0.43, "V": 0.91}, "net_spin_moment_μB_per_formula_unit": 7.2}, "without_it_on_the_same_k_points": {"sizes_of_spin_moments_μB": {"Gd": 6.81, "Yb": 0.53, "V": 0.89}, "net_spin_moment_μB_per_formula_unit": 7.0}, "list_of_orders": [{"order": "the ground state's order (spins opposed in none of the V–V pairs at 5.57 Å, all of the Gd–Yb pairs at 3.38 Å and all of the V–Yb pairs at 3.23 Å)", "energy_meV_per_magnetic_atom": -2.9}, {"order": "Gd and Yb opposed to V (spins opposed in none of the V–V pairs at 5.57 Å, none of the Gd–Yb pairs at 3.38 Å and all of the V–Yb pairs at 3.23 Å)", "energy_meV_per_magnetic_atom": 0}, {"order": "spins opposed in 2/3 of the V–V pairs at 5.57 Å, none of the Gd–Yb pairs at 3.38 Å and none of the V–Yb pairs at 3.23 Å", "energy_meV_per_magnetic_atom": 3.3}, {"order": "spins opposed in all of the V–V pairs at 5.57 Å, all of the Gd–Yb pairs at 3.38 Å and half of the V–Yb pairs at 3.23 Å", "energy_meV_per_magnetic_atom": 7.7}]}, "structure": {"cell": {"a": 9.592, "b": 5.685, "c": 5.606, "beta": 123.25}, "sites": [["Gd", "2a", 0, 0, 0], ["Yb", "4i", 0.2465, 0, 0.7084], ["V", "2d", 0, 0.5, 0.5], ["O", "4i", 0.2805, 0, 0.1472], ["O", "8j", 0.0781, 0.2613, 0.3477]], "relaxed_in": "r²SCAN+U (U = 1 eV on V)", "starting_structure": "a calculated one from the Alexandria database"}, "ground_state": {"method": "r²SCAN+U", "program": "dft", "energy_above_hull_meV_per_atom": 158}, "notes_on_the_results": {"notes": ["By their coarse meshes of k-points, the list's energies can be several meV off.", "The magnetic order is undecided, since the lowest states are too close to rank with confidence. One of them has opposed spins and no net moment, and the values are for another. Gd and Yb spins are opposed in all of the Gd–Yb pairs at 3.33 Å and in all at 3.51 Å.", "This is the lowest state found from 15 collinear starts. The list's distances and energies, per Gd or Yb or V atom, are from rougher runs with fewer k-points, on the structure relaxed from parallel spins. With the two compared states relaxed and with the full k-points, this state lies 23 meV per Gd or Yb or V atom below the state that parallel spins led to. Some spins of a parallel start turned over by themselves, so there is no relaxed parallel state to compare with. One of the rougher runs did end with its spins parallel, at +14.6 on the list's scale. The list leaves out further states, from +3.5 up.", "This order ends lower than in the list, after a relaxation that strains the crystal by up to 1.8% and shifts atoms by up to 0.06 Å.", "The electrons with a U may settle in several states, and this is the lowest that a search found in this cell.", "It is a half-metal, with its gap in the minority spin.", "The crystal comes out as a metal with its U, which suits insulators: a U favours moments, and an order of charges or orbitals that would open a gap can be missed."]}}